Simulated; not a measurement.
{"formula": "Hf2Fe3Ir", "space_group": "P6_3/mmc", "property": "orbital make-up of the electronic states", "method": {"name": "r²SCAN, with Löwdin's projections of the states", "program": "our DFT code", "known_error": "In our tests on 61 crystals, our DFT code and VASP agreed within 0.05 eV on a centre and 1 point on a share nine times in ten, but another choice of orbitals often changes a share by 10 to 60% of itself, and typically moves a centre by 0.1 eV, or by 0.3 for an early metal's d and 0.7 for a metal's p."}, "notes": ["Our DFT code projects the states on free atoms' orbitals, made orthogonal by Löwdin's method, and our own script averages over energy, so counts and shares are approximate.", "A shell's centre is the mean energy of the middle 80% of its filled states, over all its element's atoms, and its marks are the means around their 10% and 90% points. Its count includes its share of the bonds, so a formally empty shell has one too.", "Energies are from the Fermi level, and states are counted down to −12 eV, or −17 for Hf 5d. A shell may have gaps between its marks, so its centre is a mean and needn't be a level. Weight in a distant band can pull a mark far out, and the centre too.", "Densities of states are of both spins, and are converged to about 5%, except beside narrow peaks and in dips. Those at the Fermi level are averaged over about 0.1 eV, so beside a steep edge they take in its tail.", "The rest of the states lies in shells that aren't named, such as most elements' outer s, or in no orbital, as between the atoms. Most metals' empty p shells aren't projected on, so their neighbours' counts and shares take in part of that weight.", "These states are calculated without spin–orbit coupling, which would split Hf 5d and Ir 5d.", "The remaining notes are on the crystal's structure and ground state.", "r²SCAN puts the magnetic metals Cr, Fe and Co too low in energy beside many of their compounds, so one that has been made can seem unstable, most of all where that element is among its competing phases.", "r²SCAN can give a metal moments that are too large, or that the real one lacks, and can choose the wrong order."], "values": {"filled_shells": {"Hf 5d": {"electrons_per_atom": 3.2, "centre_eV": -2.53, "lower_mark_eV": -5.2, "upper_mark_eV": -0.5}, "Fe 3d": {"electrons_per_atom": 6.7, "centre_eV": -2.58, "lower_mark_eV": -4.6, "upper_mark_eV": -0.8}, "Ir 5d": {"electrons_per_atom": 8.0, "centre_eV": -3.7, "lower_mark_eV": -5.2, "upper_mark_eV": -1.4}}, "states_at_the_fermi_level_per_eV_per_atom": 0.53, "mean_states_per_eV_per_atom_in_ranges_from_the_fermi_level": {"−1.5 to 0 eV": 0.9, "−0.3 to 0 eV": 0.85, "0 to 0.3 eV": 0.55, "0 to 1.5 eV": 0.9}, "shares_at_the_fermi_level_percent": {"Fe 3d": 47, "Hf 5d": 24, "Ir 5d": 13, "the rest": 16}, "states_at_the_fermi_level_per_eV_per_atom_of_its_element": {"Hf 5d": 0.38, "Fe 3d": 0.5, "Ir 5d": 0.43}}, "structure": {"cell": {"a": 4.951, "c": 8.391}, "sites": [["Hf", "4f", "1/3", "2/3", 0.0644], ["Fe", "6h", 0.8281, 0.6562, 0.25], ["Ir", "2a", 0, 0, 0]], "relaxed_in": "r²SCAN", "starting_structure": "a calculated one from the Alexandria database"}, "ground_state": {"method": "r²SCAN", "program": "our DFT code", "energy_above_hull_meV_per_atom": 38, "magnetic_order": "antiferromagnetic"}, "notes_on_the_results": {"notes": ["Within 1.5 eV of the Fermi level the density of states, per eV and atom and averaged over about 0.1 eV, is highest (1.44) at +1.10 eV. It stays above half of that from +0.53 to +1.43 eV. Within 1.5 eV of the Fermi level it is lowest (0.41) at +0.35 eV."]}, "run_times": {"this_property": ["Our DFT code, r²SCAN single point with density of states (12 atoms, 320 k-points, 1,800-point k-mesh for the density of states, spin-polarised): 1.7 min on 16 vCPUs (AMD EPYC)."]}}